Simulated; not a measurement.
{"formula": "NH4V3O7", "space_group": "P-1", "property": "effective masses", "method": {"name": "r²SCAN+U+rVV10 without spin–orbit coupling or phonons, as the bare bands' conductivity masses, averaged over each edge's carriers at 300 K", "program": "The DFT code and BoltzTraP2 26.3.1"}, "notes": ["A carrier's mass is the harmonic mean over directions.", "The distance to the next band is the least at one k-point, among the states within 0.1 eV of the edge.", "A density-of-states mass is that of one band with both spins which would hold as many carriers.", "The moments are held in their order, which a real crystal may have lost at 300 K. Another order, even of nearly the same energy, can halve or double a heavy mass.", "Values are capped at 50 mₑ. A heavier mass is only rough, and the interpolation's noise can make it far too light.", "These masses can depend strongly on the U, and with the same U two codes differed by a quarter in one of our tests. Real carriers in such a crystal may hop as small polarons, which are left out.", "Coordinates of k are in the reciprocal axes of the conventional cell.", "The remaining notes are on the crystal's structure and ground state.", "r²SCAN+U+rVV10 can choose the wrong magnetic order, or give one to a crystal that really has none.", "A U can give moments to a compound with one d electron that really has none, as it does the metal SrVO₃, and VO₂, whose ions really pair."], "caution": "Some of these results are doubtful; see the notes after them.", "values": {"electron_mass_mₑ": 7.3, "electron_masses_by_direction_mₑ": {"at 5° from the normal to the ac plane": 4.2, "along a": 5.9, "normal to the ab plane": "over 50"}, "electron_mass_within_layers_mₑ": 4.9, "electron_density_of_states_mass_mₑ": 8.6, "effective_density_of_conduction_states_at_300_K_per_cm3": 6.3e+20, "conduction_bottom_at": "near k = (0.41, −0.7, 0.23)", "distance_to_the_next_conduction_band_of_its_spin_eV": 0.0, "distance_to_the_conduction_bottom_of_the_other_spin_eV": 0.26, "hole_mass_mₑ": 6.3, "hole_masses_by_direction_mₑ": {"along a": 2.3, "at 6° from the normal to the ac plane": 26, "normal to the ab plane": "over 50"}, "hole_mass_within_layers_mₑ": 4.2, "hole_density_of_states_mass_mₑ": 7.5, "effective_density_of_valence_states_at_300_K_per_cm3": 5.2e+20, "valence_top_at": "near k = (−0.47, 0.37, 0.37)", "distance_to_the_next_valence_band_of_its_spin_eV": 0.0, "distance_to_the_valence_top_of_the_other_spin_eV": 2.07}, "structure": {"cell": {"a": 3.712, "b": 8.264, "c": 9.9, "alpha": 92.7, "beta": 100.34, "gamma": 102.78}, "sites": [["N", "2i", 0.0761, 0.2634, 0.4176], ["H", "2i", 0.0539, 0.6496, 0.628], ["H", "2i", 0.1103, 0.8139, 0.5341], ["H", "2i", 0.1713, 0.1978, 0.3461], ["H", "2i", 0.2961, 0.3229, 0.4937], ["V", "2i", 0.286, 0.8486, 0.2305], ["V", "2i", 0.3446, 0.139, 0.0541], ["V", "2i", 0.3875, 0.4388, 0.8283], ["O", "2i", 0.1342, 0.6143, 0.1581], ["O", "2i", 0.1969, 0.8955, 0.9954], ["O", "2i", 0.2599, 0.1862, 0.8289], ["O", "2i", 0.3348, 0.4889, 0.671], ["O", "2i", 0.3703, 0.8481, 0.3961], ["O", "2i", 0.3958, 0.0967, 0.2208], ["O", "2i", 0.4715, 0.3709, 0.0724]], "relaxed_in": "r²SCAN+U+rVV10 (U = 1 eV on V)", "starting_structure": "a calculated one from the Materials Project"}, "ground_state": {"method": "r²SCAN+U+rVV10", "program": "dft", "energy_above_hull_meV_per_atom": 40, "magnetic_order": "ferromagnetic", "kind_of_order_is_decided_in_this_method": false}, "notes_on_the_results": {"notes": ["Electrons, whose edge lies at a point near k = (0.41, −0.7, 0.23): 4.25 mₑ at 5° from the normal to the ac plane, 5.87 along a and 370 normal to the ab plane, with a harmonic mean of 7.34. Within the layers the mass runs from 4.25 mₑ at 5° from the normal to the ac plane to 5.87 along a, with a harmonic mean of 4.93. Their density-of-states mass, that of one band with both spins which would hold as many carriers as all their valleys do, is 8.62 mₑ. At the edge's own wavevector, the next band of its spin lies 0.05 eV higher. Among the states within 0.1 eV of the edge, that vertical distance falls to zero. The other spin's edge lies about 0.26 eV higher.", "Holes, whose edge lies at a point near k = (−0.47, 0.37, 0.37): 2.27 mₑ along a, 26.5 at 6° from the normal to the ac plane and 1200 normal to the ab plane, with a harmonic mean of 6.26. Within the layers the mass runs from 2.27 mₑ along a to 26.5 at 5° from the normal to the ac plane, with a harmonic mean of 4.18. Their density-of-states mass, that of one band with both spins which would hold as many carriers as all their valleys do, is 7.52 mₑ. At the edge's own wavevector, the next band of its spin lies 0.04 eV lower. Among the states within 0.1 eV of the edge, that vertical distance falls to zero. The other spin's edge lies about 2.07 eV lower.", "HSE06 puts the conduction bottom near k = (−0.38, 0.62, 0.62), so the electrons' masses may differ from these.", "The gap of these bands, 0.91 eV, is well under HSE06's, 2.19, but HSE06 can overstate the gaps of such compounds, so either may be the nearer.", "The remaining notes are on the crystal's structure and ground state.", "The crystal's relaxation began in space group C2/m with 30 atoms in the primitive cell, and didn't keep that symmetry.", "The magnetic order is undecided, since an order that lay near or below parallel spins in rougher runs has no final run on this structure."], "on_the_method": {"known_error": "We have no test on magnets or on bands as narrow as its electrons' and holes', whose masses depend strongly on the functional and the U, and whose real carriers often hop as small polarons."}}, "run_times": {"this_property": ["r²SCAN+U+rVV10 single point with band energies, 6 runs (30 atoms, 160 k-points, spin-polarised): from 32 s (bands at 2 k-points) to 86 s (bands at 306 k-points) on 16 vCPUs (AMD EPYC), summing to 5.7 min.", "BoltzTraP2, band interpolation and Boltzmann transport (30 atoms, 11 bands, 520 irreducible k-points): 10 s on 4 vCPUs (Intel Xeon).", "Together these used 92 vCPU-minutes."]}}